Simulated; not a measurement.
{"material": "amorphous SrTiO₃ on monolayer WS₂", "family": "amorphous insulators on monolayer channels", "design": {"channel": "WS2", "host": "Ti", "guest": "Sr", "share": 0.5, "nitrogen": 0}, "what": "one periodic stack of amorphous SrTiO₃ and monolayer WS₂, with two interfaces", "formula": "Sr23Ti23W12H8O73S24", "method": "A stack is periodic, with one perfect trigonal prismatic sheet of 12 formula units between the two faces of a film of the insulator. The film was melted and quenched alone by the learned potential PET-MAD, with every mass set to 25 u, and four hydrogens on each face, which extra anions balance (two H₂O in an oxide). Restraints kept it within 21 Å, the anions apart, and each hydrogen on an anion near its face. That potential, with D3's dispersion, laid the sheet on the film and set the stack's height. Then r²SCAN+rVV10 relaxed its atoms for up to about eight steps at Γ, and r²SCAN at one other k-point lined up the sheet and the film's middle by the potentials at their atoms. The insulator's edges are medians over 6 cells of the glass alone, which PET-MAD quenched and r²SCAN relaxed. They are from PBE0 with 1/ε∞ of exact exchange, in one snapshot of PET-MAD's zero-point and 300 K vibrations. The sheet is cut from the 2H crystal, as r²SCAN+rVV10 relaxes that. Its edges are the free sheet's in HSE06, each moved as spin–orbit coupling moves r²SCAN's. The code is our DFT code, but for the crystal, the spin–orbit shifts and the glass's ε∞, which are VASP's.", "check_against_measurements": {"summary": "This method failed its check, against 20 barriers for holes by photoemission on MoS₂ and WS₂ of one or more layers. A change of insulator was 1.31 eV off (root mean square), where 0.5 was allowed and predicting no change gives 1.28. The values were 1.0 eV off, and the worst, one each of TiO₂ and ZnO, 2.5 eV. Three changes of channel on silica were 0.95 eV off, against 0.57. Six conduction edges by internal photoemission were from 0.4 eV too low to 1.4 eV too high. These figures are from before hydrogen was tethered to the anions in the melt. The channel's gap, which the barrier for electrons subtracts, is unchecked, as are the density, the permittivity and the bonds.", "properties": {}}, "caveats": ["The barriers rest on the dipoles of the film's faces, which the potential and the assumed amount of hydrogen set, and the standard errors leave that out. The potential feels no long-range field, and nothing keeps a film unpolarised. So a stack's barriers are for the film's middle, between faces whose own can differ by 2 eV. An insulator that is grown on a sheet may meet it quite differently, and its screening of the sheet's gap isn't included.", "A stack has a gap if r²SCAN gives it over 0.3 eV at its one k-point. The others are averaged in, and the mean is unsound if they are the majority.", "By our own rule, a cell is partly crystallised if its cations' strongest Bragg peak is over half a perfect crystal's. Glassy ones have 0.15 to 0.4 of it, and some lie between.", "The hybrid's gaps of these glasses can miss those of real films by about 2 eV either way. Silica's is 9.9 eV against a measured 8.9 (Afanas'ev and Stesmans, 2000).", "The quick quench leaves defects in some films, such as molecules of water, or silicon with under four anions."], "this_stack": {"electron_barrier_ev": 2.959, "hole_barrier_ev": 0.699, "r2scan_gap_at_one_k_point_ev": 1.414}, "mean_of_all_stacks": {"electron_barrier_ev": 2.744, "hole_barrier_ev": 0.913, "percent_with_a_gap": 100.0}, "partly_crystallised": false, "strongest_bragg_peak_of_the_cations": 0.226, "closest_pair_across_without_hydrogen": {"atoms": "S–O", "angstrom": 2.81}, "hydrogens_on_no_anion": 0, "oxygens_with_two_or_more_hydrogens": 0, "quench_ps": 15.3, "structure_from_learned_potential": {"lattice_angstrom": [[10.97, 0.0, 0.0], [-5.485, 9.5, 0.0], [0.0, 0.0, 25.241]], "sites_fractional": [["W", 0.1584, 0.659, 0.0646], ["S", 0.8253, 0.3276, 0.0027], ["S", 0.8254, 0.3258, 0.1254], ["W", 0.3229, 0.9904, 0.0632], ["S", 0.9915, 0.6597, 0.0032], ["S", 0.9903, 0.6584, 0.1258], ["W", 0.158, 0.1598, 0.0639], ["S", 0.8245, 0.8256, 0.0029], ["S", 0.8257, 0.8275, 0.1264], ["W", 0.3239, 0.4925, 0.0651], ["S", 0.9907, 0.1599, 0.0021], ["S", 0.9916, 0.1597, 0.1259], ["W", 0.4912, 0.8264, 0.0648], ["S", 0.1588, 0.4934, 0.0026], ["S", 0.1569, 0.4922, 0.1268], ["W", 0.4898, 0.3261, 0.0643], ["S", 0.1569, 0.9919, 0.002], ["S", 0.1584, 0.9938, 0.1257], ["W", 0.6573, 0.6602, 0.0651], ["S", 0.3252, 0.3275, 0.0023], ["S", 0.3235, 0.3246, 0.1264], ["W", 0.824, 0.9935, 0.0643], ["S", 0.491, 0.6591, 0.0034], ["S", 0.491, 0.6598, 0.1274], ["W", 0.6584, 0.1587, 0.0635], ["S", 0.3243, 0.8241, 0.0022], ["S", 0.3241, 0.8269, 0.1262], ["W", 0.8243, 0.4928, 0.0645], ["S", 0.4916, 0.1603, 0.0016], ["S", 0.4885, 0.1565, 0.1238], ["W", 0.9918, 0.8264, 0.0645], ["S", 0.6568, 0.4932, 0.0042], ["S", 0.6576, 0.4938, 0.126], ["W", 0.9923, 0.3267, 0.0641], ["S", 0.6574, 0.9919, 0.0019], ["S", 0.6581, 0.9946, 0.1261], ["O", 0.3099, 0.9524, 0.6041], ["Ti", 0.2088, 0.5038, 0.8212], ["Sr", 0.5335, 0.6476, 0.2757], ["O", 0.5364, 0.1929, 0.7516], ["O", 0.8423, 0.4676, 0.7815], ["O", 0.1623, 0.1244, 0.7266], ["O", 0.7901, 0.6094, 0.6965], ["O", 0.75, 0.5448, 0.395], ["O", 0.2423, 0.6198, 0.7694], ["O", 0.3863, 0.5353, 0.8414], ["Ti", 0.7582, 0.2134, 0.619], ["O", 0.424, 0.4436, 0.7286], ["Sr", 0.2588, 0.7038, 0.625], ["O", 0.6885, 0.3635, 0.3201], ["O", 0.9848, 0.776, 0.3886], ["Sr", 0.5347, 0.149, 0.8448], ["Ti", 0.8754, 0.6221, 0.4639], ["O", 0.4202, 0.9088, 0.5066], ["O", 0.0522, 0.933, 0.6467], ["Sr", 0.0695, 0.3037, 0.5758], ["Sr", 0.1694, 0.6012, 0.4759], ["Sr", 0.1126, 0.3867, 0.3489], ["O", 0.0662, 0.7778, 0.2417], ["O", 0.5246, 0.7678, 0.5775], ["Ti", 0.5647, 0.2134, 0.2801], ["Ti", 0.0785, 0.9743, 0.3881], ["O", 0.4552, 0.7062, 0.4681], ["Sr", 0.1919, 0.7911, 0.3301], ["O", 0.6823, 0.6375, 0.799], ["Ti", 0.9755, 0.7417, 0.6724], ["Sr", 0.7215, 0.7025, 0.5894], ["Sr", 0.1917, 0.815, 0.7854], ["O", 0.0388, 0.7324, 0.4929], ["Ti", 0.7861, 0.7271, 0.3697], ["O", 0.9311, 0.6762, 0.6029], ["O", 0.9879, 0.5321, 0.3219], ["Ti", 0.1877, 0.2488, 0.4643], ["Ti", 0.5998, 0.9002, 0.6384], ["O", 0.5095, 0.5002, 0.6207], ["Ti", 0.3568, 0.4142, 0.6632], ["O", 0.1768, 0.1976, 0.3828], ["O", 0.2578, 0.9851, 0.411], ["Ti", 0.2242, 0.0626, 0.6755], ["Sr", 0.7124, 0.017, 0.3469], ["O", 0.3043, 0.9721, 0.7105], ["Sr", 0.2886, 0.2482, 0.8017], ["O", 0.0848, 0.6746, 0.6911], ["Sr", 0.4634, 0.3484, 0.5418], ["Sr", 0.1197, 0.9543, 0.5453], ["O", 0.3947, 0.1888, 0.2956], ["O", 0.7789, 0.7338, 0.4616], ["O", 0.9271, 0.4896, 0.4367], ["O", 0.903, 0.2024, 0.649], ["O", 0.3246, 0.2328, 0.6408], ["O", 0.4154, 0.7709, 0.3079], ["O", 0.8089, 0.9704, 0.8065], ["Sr", 0.8041, 0.237, 0.4659], ["Sr", 0.6041, 0.3688, 0.6838], ["O", 0.2806, 0.0266, 0.8413], ["O", 0.7168, 0.902, 0.2585], ["Sr", 0.926, 0.1761, 0.8553], ["Sr", 0.9561, 0.9391, 0.2521], ["O", 0.049, 0.0303, 0.4603], ["Ti", 0.854, 0.9214, 0.4741], ["O", 0.4754, 0.9134, 0.4013], ["Ti", 0.8477, 0.4334, 0.3669], ["O", 0.8766, 0.9307, 0.3788], ["O", 0.4541, 0.8206, 0.6833], ["Sr", 0.9104, 0.014, 0.7188], ["Sr", 0.525, 0.7365, 0.7609], ["Ti", 0.8337, 0.6367, 0.7687], ["O", 0.0917, 0.1948, 0.273], ["O", 0.082, 0.3334, 0.4684], ["O", 0.5664, 0.1948, 0.4253], ["O", 0.659, 0.6371, 0.907], ["O", 0.2017, 0.2151, 0.5345], ["O", 0.4782, 0.9342, 0.7865], ["O", 0.3483, 0.4085, 0.3144], ["O", 0.075, 0.5402, 0.5658], ["O", 0.509, 0.3553, 0.8567], ["O", 0.8431, 0.2984, 0.5556], ["O", 0.7867, 0.2864, 0.8725], ["Ti", 0.4211, 0.0322, 0.4436], ["Ti", 0.8966, 0.499, 0.5759], ["O", 0.3707, 0.3759, 0.4578], ["O", 0.8707, 0.922, 0.5429], ["O", 0.5938, 0.7068, 0.3696], ["O", 0.8285, 0.4044, 0.6424], ["Ti", 0.4427, 0.7339, 0.3936], ["O", 0.0758, 0.0862, 0.8838], ["Sr", 0.019, 0.4269, 0.7103], ["O", 0.5711, 0.2266, 0.6008], ["Ti", 0.9077, 0.5055, 0.8526], ["O", 0.7731, 0.5075, 0.5234], ["O", 0.8546, 0.2701, 0.3706], ["O", 0.6293, 0.0297, 0.5759], ["Ti", 0.2357, 0.2127, 0.31], ["O", 0.1034, 0.3311, 0.7928], ["O", 0.7818, 0.6967, 0.2991], ["O", 0.9556, 0.6889, 0.8342], ["Ti", 0.4897, 0.0229, 0.726], ["O", 0.9715, 0.8132, 0.7459], ["O", 0.258, 0.6196, 0.3873], ["O", 0.5728, 0.0594, 0.2825], ["O", 0.0776, 0.5162, 0.8653], ["Sr", 0.8527, 0.5494, 0.2482], ["O", 0.1307, 0.9943, 0.3193], ["Ti", 0.4627, 0.0584, 0.5668], ["O", 0.6416, 0.0772, 0.6765], ["O", 0.3926, 0.1134, 0.5106], ["O", 0.7153, 0.8487, 0.6648], ["Ti", 0.5539, 0.5324, 0.8551], ["O", 0.714, 0.9739, 0.4701], ["O", 0.8166, 0.514, 0.912], ["O", 0.6472, 0.3229, 0.2183], ["Sr", 0.4997, 0.3723, 0.3839], ["Sr", 0.8669, 0.8416, 0.8672], ["Ti", 0.5507, 0.8558, 0.5122], ["O", 0.2194, 0.4582, 0.6502], ["H", 0.6195, 0.2704, 0.1858], ["H", 0.4688, 0.8677, 0.2946], ["H", 0.1279, 0.7997, 0.2118], ["H", 0.6811, 0.9539, 0.2395], ["H", 0.2105, 0.0249, 0.8652], ["H", 0.1215, 0.1102, 0.9178], ["H", 0.7588, 0.5602, 0.9132], ["H", 0.7751, 0.3067, 0.9089]]}, "structure_after_r2scan": {"lattice_angstrom": [[10.97, 0.0, 0.0], [-5.485, 9.5, 0.0], [0.0, 0.0, 25.241]], "sites_fractional": [["W", 0.158, 0.6517, 0.0656], ["S", 0.8253, 0.3198, 0.004], ["S", 0.8277, 0.3195, 0.1267], ["W", 0.3235, 0.984, 0.0648], ["S", 0.9913, 0.6524, 0.0037], ["S", 0.9907, 0.6509, 0.1275], ["W", 0.1579, 0.1523, 0.0656], ["S", 0.8249, 0.8194, 0.0037], ["S", 0.8251, 0.8195, 0.1282], ["W", 0.3249, 0.4856, 0.066], ["S", 0.991, 0.1523, 0.0034], ["S", 0.9918, 0.1523, 0.1282], ["W", 0.491, 0.819, 0.0658], ["S", 0.1591, 0.4857, 0.0033], ["S", 0.1584, 0.4855, 0.1281], ["W", 0.4904, 0.3186, 0.066], ["S", 0.157, 0.9848, 0.0031], ["S", 0.1583, 0.9857, 0.1276], ["W", 0.6577, 0.6529, 0.0656], ["S", 0.3249, 0.3194, 0.0034], ["S", 0.3241, 0.3184, 0.1283], ["W", 0.8248, 0.9862, 0.0659], ["S", 0.4912, 0.6524, 0.0036], ["S", 0.4913, 0.6527, 0.1283], ["W", 0.6576, 0.1517, 0.0654], ["S", 0.3242, 0.8175, 0.003], ["S", 0.3239, 0.8187, 0.1278], ["W", 0.8238, 0.4859, 0.0655], ["S", 0.4912, 0.1525, 0.0029], ["S", 0.4875, 0.1487, 0.1266], ["W", 0.9913, 0.8188, 0.0658], ["S", 0.6559, 0.4852, 0.0045], ["S", 0.6571, 0.4875, 0.1277], ["W", 0.9929, 0.319, 0.0655], ["S", 0.658, 0.9854, 0.0033], ["S", 0.6577, 0.9861, 0.1279], ["O", 0.3119, 0.9627, 0.6034], ["Ti", 0.2134, 0.5018, 0.8189], ["Sr", 0.5275, 0.6511, 0.2771], ["O", 0.5068, 0.1811, 0.7457], ["O", 0.8326, 0.447, 0.7849], ["O", 0.1635, 0.0896, 0.7344], ["O", 0.7774, 0.5946, 0.7003], ["O", 0.7493, 0.5498, 0.3958], ["O", 0.2433, 0.6247, 0.7703], ["O", 0.3903, 0.538, 0.8426], ["Ti", 0.7638, 0.2144, 0.6172], ["O", 0.4277, 0.4513, 0.727], ["Sr", 0.2524, 0.7174, 0.6335], ["O", 0.6875, 0.3696, 0.3191], ["O", 0.9832, 0.7824, 0.3885], ["Sr", 0.5378, 0.1522, 0.839], ["Ti", 0.8775, 0.6296, 0.4637], ["O", 0.4215, 0.9151, 0.5051], ["O", 0.0536, 0.9275, 0.6495], ["Sr", 0.0795, 0.3209, 0.5747], ["Sr", 0.1737, 0.6157, 0.4786], ["Sr", 0.1128, 0.3952, 0.3533], ["O", 0.0551, 0.7828, 0.2411], ["O", 0.5314, 0.7737, 0.575], ["Ti", 0.5652, 0.22, 0.2784], ["Ti", 0.0806, 0.9823, 0.3864], ["O", 0.4569, 0.7115, 0.4677], ["Sr", 0.1879, 0.7925, 0.3316], ["O", 0.6805, 0.6299, 0.8019], ["Ti", 0.9602, 0.7344, 0.6762], ["Sr", 0.7181, 0.6998, 0.5825], ["Sr", 0.1889, 0.8182, 0.7868], ["O", 0.0381, 0.7408, 0.4952], ["Ti", 0.7841, 0.7326, 0.3698], ["O", 0.9173, 0.6708, 0.6066], ["O", 0.9865, 0.5377, 0.322], ["Ti", 0.1877, 0.2554, 0.4628], ["Ti", 0.6065, 0.9021, 0.6355], ["O", 0.5078, 0.4961, 0.6171], ["Ti", 0.3584, 0.419, 0.6618], ["O", 0.1707, 0.2016, 0.3808], ["O", 0.2574, 0.9891, 0.4094], ["Ti", 0.2286, 0.0517, 0.6776], ["Sr", 0.7113, 0.0242, 0.3485], ["O", 0.2981, 0.939, 0.7054], ["Sr", 0.3041, 0.2554, 0.7969], ["O", 0.0657, 0.6638, 0.696], ["Sr", 0.4683, 0.3532, 0.5363], ["Sr", 0.1233, 0.966, 0.546], ["O", 0.398, 0.2049, 0.2909], ["O", 0.7805, 0.7432, 0.4618], ["O", 0.9322, 0.5003, 0.4363], ["O", 0.9082, 0.203, 0.6468], ["O", 0.3139, 0.2304, 0.6468], ["O", 0.4107, 0.7751, 0.3086], ["O", 0.8038, 0.9664, 0.7991], ["Sr", 0.8025, 0.2453, 0.4662], ["Sr", 0.5961, 0.3605, 0.6784], ["O", 0.2846, 0.0293, 0.8444], ["O", 0.7073, 0.9064, 0.2578], ["Sr", 0.9266, 0.1781, 0.8457], ["Sr", 0.9443, 0.9413, 0.2599], ["O", 0.0492, 0.0374, 0.459], ["Ti", 0.8577, 0.9307, 0.4755], ["O", 0.479, 0.9205, 0.4018], ["Ti", 0.8462, 0.4399, 0.3672], ["O", 0.8791, 0.9365, 0.3713], ["O", 0.4654, 0.8208, 0.6822], ["Sr", 0.9195, 0.0157, 0.7139], ["Sr", 0.5401, 0.7422, 0.7603], ["Ti", 0.8253, 0.6177, 0.7709], ["O", 0.091, 0.2, 0.2699], ["O", 0.086, 0.3446, 0.467], ["O", 0.5657, 0.2025, 0.4252], ["O", 0.6712, 0.6444, 0.9091], ["O", 0.2048, 0.2248, 0.5331], ["O", 0.4854, 0.9379, 0.7846], ["O", 0.3434, 0.4162, 0.3148], ["O", 0.0791, 0.5536, 0.5692], ["O", 0.5114, 0.357, 0.8594], ["O", 0.8517, 0.3079, 0.5549], ["O", 0.7817, 0.2719, 0.8745], ["Ti", 0.4207, 0.0381, 0.4428], ["Ti", 0.8966, 0.5027, 0.5765], ["O", 0.3705, 0.3799, 0.4543], ["O", 0.8743, 0.9318, 0.544], ["O", 0.593, 0.7126, 0.3702], ["O", 0.8272, 0.4008, 0.6424], ["Ti", 0.4411, 0.7396, 0.3936], ["O", 0.0667, 0.0851, 0.8816], ["Sr", 0.0176, 0.4224, 0.7095], ["O", 0.5735, 0.2336, 0.5947], ["Ti", 0.9065, 0.4919, 0.8543], ["O", 0.7746, 0.5132, 0.5227], ["O", 0.8531, 0.2766, 0.3713], ["O", 0.6324, 0.035, 0.5735], ["Ti", 0.2336, 0.2205, 0.308], ["O", 0.1154, 0.3321, 0.7865], ["O", 0.7731, 0.6951, 0.2991], ["O", 0.9551, 0.6737, 0.8358], ["Ti", 0.4868, 0.0149, 0.7227], ["O", 0.9549, 0.801, 0.7502], ["O", 0.255, 0.6291, 0.3892], ["O", 0.5697, 0.0645, 0.283], ["O", 0.0732, 0.4929, 0.8642], ["Sr", 0.8506, 0.5549, 0.2503], ["O", 0.1389, 0.0037, 0.3183], ["Ti", 0.4637, 0.0627, 0.5644], ["O", 0.6414, 0.0814, 0.6737], ["O", 0.3864, 0.1139, 0.5091], ["O", 0.7238, 0.8508, 0.6602], ["Ti", 0.5567, 0.5345, 0.8592], ["O", 0.719, 0.983, 0.4685], ["O", 0.816, 0.5008, 0.9149], ["O", 0.6553, 0.3232, 0.2156], ["Sr", 0.5009, 0.3796, 0.381], ["Sr", 0.8721, 0.8423, 0.8581], ["Ti", 0.554, 0.8635, 0.5103], ["O", 0.2219, 0.4659, 0.6507], ["H", 0.6633, 0.2639, 0.1895], ["H", 0.4639, 0.8719, 0.2954], ["H", 0.1317, 0.8316, 0.2167], ["H", 0.6671, 0.9599, 0.2431], ["H", 0.2127, 0.0314, 0.8659], ["H", 0.1187, 0.1144, 0.9143], ["H", 0.7683, 0.557, 0.9145], ["H", 0.7643, 0.2918, 0.9101]]}, "definitions": "The barrier for holes is the channel's valence edge less the insulator's, and that for electrons is the insulator's conduction edge less the channel's. By our own rule, the glass's valence edge passes over one filled level for every 20 anions, which in oxides usually puts it 0.2 to 0.7 eV under the highest, and with nitrogen can put it further. Its conduction edge passes over up to as many empty levels that are spread over fewer than ten atoms.", "run_times": ["r²SCAN and HSE06 on the channel in our DFT code, 2 runs (3 to 12 atoms): 22 to 28 s each on 16 vCPUs (AMD EPYC, Intel Xeon).", "melt, quench and vibrations of the glass with PET-MAD, 6 runs (105 atoms): 3,037 to 3,179 s each on 4 vCPUs (AMD EPYC).", "r²SCAN relaxation of the glass in our DFT code, 6 runs (105 atoms): 158 to 1,038 s each on 16 vCPUs (AMD EPYC, Intel Xeon).", "levels of the glass in our DFT code, once with HSE06 and twice with dielectric-dependent PBE0, 6 runs (105 atoms): 430 to 1,844 s each on 16 vCPUs (AMD EPYC, Intel Xeon).", "melt and quench of the film with PET-MAD, 16 runs (127 atoms): 1,414 to 2,764 s each on 4 vCPUs (AMD EPYC, Intel Xeon).", "relaxation of the sheet on the film with PET-MAD and D3, 16 runs (163 atoms): 468 to 763 s each on 4 vCPUs (AMD EPYC).", "r²SCAN+rVV10 relaxation of the stack in our DFT code, 16 runs (163 atoms): 71 to 188 s each on 16 vCPUs (AMD EPYC, Intel Xeon)."]}